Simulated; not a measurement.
{"formula": "GaAl3P4", "space_group": "P-43m", "property": "point defect", "of": {"defect": "Si on Ga's site"}, "method": {"name": "HSE06 supercell at one k-point, with the atoms relaxed from where r²SCAN left them after a search in PBEsol, and corrected for its size, with r²SCAN's changes of energy in a larger supercell of 96 atoms", "program": "VASP 6.6.1, with our DFT code for the band gap and the permittivities, and pydefect 0.10.1 for the correction", "known_error": "Twenty donors' levels were 0.13 eV from measured ones on average, but the eight deeper than 0.1 eV were 0.3 off and the worst 1.2; those tests had no larger supercell and no relaxation in the hybrid."}, "notes": ["Charges from +1 to −1 were calculated, in a supercell of 48 atoms whose images lie 9.5 Å apart. There, at one mean-value k-point, away from Γ, VASP relaxed nine defect structures with PBEsol, and then, with r²SCAN, the best at each charge that the defect held. A relaxation stops, often at its first step in the second functional, once it is predicted to gain under 4 meV more in the first or 8 meV in the second, and that gain is counted. One that runs out of steps may have up to 50 meV left. The size correction (after Kumagai and Oba) uses a static permittivity of 10.0.", "A DX centre isn't ruled out, since the search has missed that deep state of charge −1 in other such donors. Only the nearest neighbours are listed, so longer bonds may be left out.", "A shallow level's depth isn't the hybrid's own, since the model takes its mass and permittivity from the study in r²SCAN.", "The remaining notes are on the crystal's structure and ground state.", "The gap in r²SCAN is typically 20 to 30% too narrow, by our tests."], "caution": "Some of these results are doubtful; see the notes after them.", "values": {"host_band_gap_eV": 2.31, "stable_charges": [1, 0], "transition_levels": [{"charges": "+1/0", "above_valence_band_eV": 2.15, "below_conduction_band_eV": 0.16, "kind": "shallow donor"}]}, "structure": {"cell": {"a": 5.474}, "sites": [["Ga", "1a", 0, 0, 0], ["Al", "3c", 0, 0.5, 0.5], ["P", "4e", 0.2502, 0.2502, 0.2502]], "relaxed_in": "r²SCAN", "starting_structure": "an ordered model of a disordered alloy, made by putting other elements into a structure from the Materials Project or the Crystallography Open Database and relaxing it with the learned potential PET-OMat"}, "ground_state": {"method": "r²SCAN", "program": "our DFT code", "energy_above_hull_meV_per_atom": 3, "magnetic_order": "none"}, "notes_on_the_results": {"notes": ["VASP then relaxed the perfect cell and three of the defect's structures in HSE06, on the same lattice. The perfect cell's atoms hardly moved. The valence-band top is the perfect cell's highest level, moved by r²SCAN's step from its k-point to the true top, and the gap of 2.3 eV is HSE06's by our DFT code.", "With r²SCAN, VASP also relaxed the states that are stable or nearly so in a larger supercell, of 96 atoms whose images lie 13.4 Å apart, and corrected them likewise. That changed their energies by +0.01 eV at +1. HSE06 wasn't run in that cell, and its energies at those charges are given the same changes.", "As the Fermi level rises through the gap, the defect's charge goes from +1 to 0. (+1/0) is shallow: no deeper state of its electron was found, and a hydrogen-like model with a calculated band mass of 1.2 free-electron masses binds it by roughly 0.16 eV. No negative state was found to be stable in the gap (though the crossing (+1/−1) lies only 0.22 eV inside the conduction band).", "Counting from the valence-band top, the study from r²SCAN's energies, in the same gap, has (+1/0) shallow, about 0.16 eV from the conduction-band bottom by a hydrogen-like model.", "At a charge of +1, it has 4 P at 2.28 Å, where Ga had 4 P at 2.37 Å.", "At a charge of −1 it can rearrange, but the best such structure that was found misses being stable by 0.60 eV where it comes nearest: it has 3 P at 2.28 Å, where Ga had 4 P at 2.37 Å, and lies 1.2 Å off the site.", "In HSE06 some of the charge is in a band at a charge of 0, so that state is left out.", "The defect's own relaxation in HSE06 gained 0.00 eV at +1 and 0.02 eV at −1.", "These further numbers aren't settled. A state at a charge of 0 isn't counted, since some of the charge is in a band. If it is counted, then by HSE06's own states, at +1, 0 and −1, (+1/0) lies 0.01 eV inside the conduction band. The energy of so spread an electron depends on the cell. At its one k-point, the perfect crystal's lowest empty level lies 0.49 eV above the conduction-band bottom, and the electron gains up to 0.13 eV by exchange with itself."]}, "run_times": {"this_property": ["Our DFT code, r²SCAN single point (8 atoms, 54 k-points): 3 s on 4 vCPUs (AMD EPYC 9R45).", "Our DFT code, HSE06 single point with band energies (8 atoms, 54 k-points, bands at 1 k-point): 11 s on 16 vCPUs (AMD EPYC).", "Our DFT code, r²SCAN single point with band energies (8 atoms, 108 k-points, bands at 4 k-points): 4 s on 4 vCPUs (AMD EPYC).", "Our DFT code, r²SCAN DFPT Γ-point phonons, permittivity and Born charges with their ground state (8 atoms, 5×5×5 k-mesh, 5×5×5 k-mesh for the density and further k-points of its own for the field's response): 39 s on 4 vCPUs (Intel Xeon 6975P-C).", "pydefect, finite-size charge corrections, 11 runs: 2 s each on 4 vCPUs (AMD EPYC), summing to 22 s.", "Its runs, timed or not, include those on the perfect crystal, and the semilocal search for the defect's structures."]}}